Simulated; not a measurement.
{"formula": "SrCaCuO3", "space_group": "C2/m", "property": "magnetic ground state among collinear orders", "method": {"name": "r²SCAN+U (U = 3 eV on Cu)", "program": "dft", "known_error": "It can choose the wrong order, or give one to a crystal that really has none, and on three antiferromagnets of divalent Cu in our tests, r²SCAN with a U made the strongest coupling 1.3 to 1.9 times the measured one. Its competing phases and elements may have used one too. Put on one zero, their energies agreed within 0.13 meV per atom in nine of ten, but about one magnetic run in fifty ended in another state."}, "notes": ["The moments are spins alone, and a site's is that within a sphere whose radius is about 0.4 of its atom's shortest bond.", "A label such as O2 counts that element's sites, in the structure's order.", "In our tests on ten oxides and oxychlorides of divalent Cu, the gap in r²SCAN with a U missed measured ones by 0.4 eV on average, and was from 1.0 too narrow to 0.4 too wide."], "caution": "Some of these results are doubtful; see the notes after them.", "values": {"magnetic_order": "antiferromagnetic", "kind_of_order_is_decided_in_this_method": true, "net_moment_μB_per_formula_unit": 0.0, "site_moments_μB": {"Cu": [0.54, -0.54], "O2": [0.08, -0.08], "O3": [0.08, -0.08]}, "list_of_orders": [{"order": "the ground state's order (spins opposed in all of the Cu–Cu pairs at 3.14 Å, all at 3.62 Å, all at 3.86 Å and half at 6.60 Å)", "energy_meV_per_magnetic_atom": -170}, {"order": "spins opposed in all of the Cu–Cu pairs at 3.14 Å, none at 3.62 Å, all at 3.86 Å and half at 6.60 Å", "energy_meV_per_magnetic_atom": -170}, {"order": "spins opposed in none of the Cu–Cu pairs at 3.14 Å, all at 3.62 Å, all at 3.86 Å and half at 6.60 Å", "energy_meV_per_magnetic_atom": -169}, {"order": "spins opposed in none of the Cu–Cu pairs at 3.14 Å, none at 3.62 Å, all at 3.86 Å and half at 6.60 Å", "energy_meV_per_magnetic_atom": -169}, {"order": "no moments", "energy_meV_per_magnetic_atom": 0}]}, "structure": {"cell": {"a": 12.873, "b": 3.841, "c": 6.761, "beta": 105.16}, "sites": [["Sr", "4i", 0.1474, 0, 0.0755], ["Ca", "4i", 0.1495, 0, 0.5722], ["Cu", "4i", 0.4987, 0, 0.7315], ["O", "4i", 0.0008, 0, 0.2675], ["O", "4i", 0.3399, 0, 0.6591], ["O", "4i", 0.344, 0, 0.1837]], "relaxed_in": "r²SCAN+U (U = 3 eV on Cu)", "starting_structure": "a calculated one from the Alexandria database"}, "ground_state": {"method": "r²SCAN+U", "program": "dft", "energy_above_hull_meV_per_atom": 9}, "notes_on_the_results": {"notes": ["By their coarse meshes of k-points, the list's energies can be several meV off.", "Spins are opposed in all of the Cu–Cu pairs at 3.14 Å and in all at 3.62 Å. The pairs that O bridges at over 140° are Cu–O–Cu at 3.84 Å (180°), all opposed.", "This is the lowest state found from 15 collinear starts. The list's distances and energies, per Cu, are from rougher runs with fewer k-points, on the structure relaxed from parallel spins. With the two compared states relaxed and with the full k-points, this state lies 183 meV per Cu below the state without moments. The list leaves out further states, from +19.9 up. In the list, the state at 0 is a metal.", "The electrons with a U may settle in several states, and this is the lowest that a search found in this cell."]}}